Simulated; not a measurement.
{"formula": "Mn6VO12", "space_group": "R-3", "property": "magnetic moments under pressure", "method": {"name": "r²SCAN+U (U = 1.7 eV on Mn and 1 eV on V), from cells of slightly less and more volume with the shape and atoms relaxed, at 0 K", "program": "dft", "known_error": "In our tests of r²SCAN on three strongly magnetic metals, the net moment's fall with pressure was within 12% of the measured one in two of them, but three times too small in YFe₂, and in 29 crystals whose d ln m/d ln V was 1 or more, another meta-GGA found no magnetic order in half, and typically differed by a factor of two in the rest."}, "notes": ["The remaining notes are on the crystal's structure and ground state.", "r²SCAN+U can choose the wrong magnetic order, or give one to a crystal that really has none."], "caution": "Some of these results are doubtful; see the notes after them.", "values": {"log_moment_slope_with_log_volume": 0.49, "hydrostatic_bulk_modulus_GPa": 193}, "structure": {"cell": {"a": 8.865, "c": 8.287}, "sites": [["Mn", "18f", 0.0358, 0.2554, 0.6503], ["V", "3a", 0, 0, 0], ["O", "18f", 0.0094, 0.1806, 0.8762], ["O", "18f", 0.0118, 0.2139, 0.3897]], "relaxed_in": "r²SCAN+U (U = 1.7 eV on Mn and 1 eV on V)", "starting_structure": "a calculated one from the Alexandria database"}, "ground_state": {"method": "r²SCAN+U", "program": "dft", "energy_above_hull_meV_per_atom": 92, "magnetic_order": "ferromagnetic", "kind_of_order_is_decided_in_this_method": false}, "notes_on_the_results": {"notes": ["With 2% less and more volume (steps of 0.02 in ln V), and the shape and atoms relaxed, in the same magnetic order, the pressure changes by +4.07 and −3.65 GPa, which is a bulk modulus of 193 GPa. Each 1% of volume changes a by 0.39% and c by 0.21%.", "The integral of the spin density's size, which is 1.32 μB per atom, changes by −0.94% when squeezed and by +1.03% when stretched, so d ln m/d ln V is 0.49. The net moment doesn't change.", "Its elastic constants didn't settle whether the structure is mechanically stable, and these results are for it with its symmetry kept.", "The remaining notes are on the crystal's structure and ground state.", "The search of magnetic orders also led to another form, with space group P-1 and 9.98 Å³ per atom, which is 7 meV per atom lower, and which the energy above the hull doesn't count.", "The V ions lie on a symmetry axis and, by a rough count from the net moment, may have their d level partly filled, and no run started from a Jahn–Teller distortion that alternates from ion to ion. So r²SCAN+U could have missed a gap that needs such a distortion, or an order of the orbitals or charges.", "The crystal comes out as a metal with its U, which suits insulators: a U favours moments, and an order of charges or orbitals that would open a gap can be missed."]}, "run_times": {"this_property": ["r²SCAN+U relaxation in a fixed cell, 7 runs (19 atoms, 540 k-points, spin-polarised): from 29 s (1 step) to 63 s (4 steps) on 16 vCPUs (AMD EPYC), summing to 5.7 min."]}}